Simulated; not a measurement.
{"material": "amorphous Ti₆₀Al₃₁Hf₉ oxide", "family": "amorphous high-κ oxides", "design": {"base": "Ti", "second": "Hf", "second_percent": 9, "third": "Al", "third_percent": 31, "fourth": null, "fourth_percent": 0, "nitrogen": 0}, "nominal_atomic_percent": {"Al": 10.9, "Hf": 3.16, "O": 64.85, "Ti": 21.09}, "method": "One cell of this glass, which learned potentials quenched from the melt and DFT then relaxed. One cell's values scatter about the glass's. Springs kept the hot anions from pairing. So fast a quench leaves more disorder than a real glass has, and the composition may really crystallise or unmix. VASP then calculated the cells in r²SCAN+rVV10 at one k-point, without spin. A cell counts as relaxed if no force is over 0.15 eV/Å. A learned potential proposes how the ions follow a strain or a field, and directions in which it slides are pinned. That can leave one cell's modulus a fifth too high. The moduli are Voigt's averages, an upper bound. Neighbours are counted within 1.32 times the cation's usual distance to its three nearest anions, and their means are over the cations. The mean bond length averages each kind of bond's median. The formation energy is from the elements' crystals and molecules, whose runs had their own cutoff and k-meshes, with no correction. The electrons' responses are plain r²SCAN's. The spectrum is of independent electrons on a finer mesh, with the empty bands raised by HSE06's shift. Tauc's line is fitted where α is 30,000 to 200,000 per cm, and no gap is given where it ends well below the cells' lowest transitions. The index is at 633 nm, from ε∞ in a finite field, with that spectrum's dispersion.", "check_against_measurements": {"summary": "Against measurements on dense films and bulk glasses of oxides and oxynitrides, this method's mean error, and its root-mean-square error in a change, were: density 1% low and 5% (45 cases); Young's modulus 18% low and 21% (29 cases); index 1% high and 3% (34 cases); dielectric constant κ 3% low and 37% (76 cases); Tauc gap 13% low and 23% (31 cases, and 1 with no value). Over amorphous materials of all sorts, they were 1% high and 2% for 50 bond lengths, and 1% high and 13% for 53 coordination numbers. No formation energy or thermal conductivity was compared.", "properties": {"density": {"bar": "met", "least_change_taken_as_resolved": "12%"}, "Young's modulus": {"bar": "missed, with an error in a change of 21% (23% among films), against a bar of 11% and 64% for predicting no change", "least_change_taken_as_resolved": "26%"}, "refractive index": {"bar": "missed, with an error in a change of 4.1% among films, against a bar of 3.5% and 19% for predicting no change", "least_change_taken_as_resolved": "7%"}, "dielectric constant κ": {"bar": "missed, with an error in a change of 37% (45% among films), against a bar of 15% and 90% for predicting no change", "least_change_taken_as_resolved": "57%"}, "Tauc gap": {"bar": "missed, with an error in a change of 23%, against a bar of 9% and 39% for predicting no change", "least_change_taken_as_resolved": "26%"}, "mean bond length": {"bar": "missed, with an error in a change of 2.7% among films, against a bar of 2% and 22% for predicting no change", "least_change_taken_as_resolved": "4%"}, "mean coordination number": {"bar": "missed, with an error in a change of 13% (15% among films), against a bar of 10% and 69% for predicting no change", "least_change_taken_as_resolved": "17%"}}}, "atoms_in_the_cell": {"Al": 10, "Hf": 4, "O": 65, "Ti": 21}, "density_g_per_cm3": 4.26, "youngs_modulus_gpa": 120.145, "mean_coordination": 5.2, "mean_bond_length_angstrom": 1.924, "formation_energy_ev_per_atom": -3.319, "bulk_modulus_gpa": 97.48, "shear_modulus_gpa": 46.403, "failures": [], "structure_from_the_learned_potential": {"cubic_cell_side_angstrom": 10.566, "positions_angstrom": {"Al": [[0.895, 2.547, 9.905], [2.098, 10.541, 8.418], [5.624, 0.874, 3.863], [10.487, 2.005, 2.193], [3.27, 2.288, 3.053], [3.968, 5.496, 3.547], [4.124, 3.762, 7.207], [2.63, 0.493, 5.486], [5.951, 3.681, 4.868], [3.189, 7.418, 8.752]], "Hf": [[1.676, 5.968, 6.4], [1.105, 9.544, 3.046], [6.613, 6.199, 8.674], [8.216, 7.293, 1.043]], "O": [[8.323, 2.828, 9.983], [6.777, 1.744, 7.85], [2.904, 0.708, 9.979], [9.201, 6.429, 2.485], [3.38, 0.282, 7.087], [1.694, 9.7, 4.897], [2.351, 8.906, 9.23], [9.445, 0.117, 5.038], [2.453, 4.005, 6.786], [10.491, 1.541, 0.404], [0.711, 9.942, 7.38], [1.484, 1.816, 5.56], [3.153, 6.121, 5.011], [8.692, 5.869, 5.234], [10.157, 0.23, 2.413], [3.014, 6.874, 0.023], [6.475, 7.25, 6.828], [7.471, 3.94, 1.706], [4.958, 7.703, 8.872], [0.315, 7.407, 5.988], [7.281, 8.753, 4.144], [5.574, 2.678, 3.415], [4.153, 1.831, 1.53], [0.721, 5.423, 4.228], [5.454, 0.396, 10.121], [7.337, 7.981, 9.695], [5.726, 2.9, 10.467], [4.707, 4.966, 1.934], [10.193, 3.755, 1.758], [8.256, 5.724, 10.307], [4.111, 7.195, 2.779], [4.988, 2.774, 6.026], [0.338, 6.788, 10.432], [3.228, 7.415, 6.965], [1.6, 2.264, 2.532], [5.564, 5.641, 10.284], [5.416, 5.322, 4.638], [0.076, 4.133, 9.799], [7.527, 0.903, 3.562], [4.962, 5.293, 7.468], [9.872, 2.528, 3.802], [2.456, 3.423, 10.228], [0.076, 4.68, 6.805], [1.802, 5.214, 1.514], [2.042, 5.979, 8.513], [8.539, 8.96, 6.63], [8.05, 0.157, 9.91], [4.266, 2.438, 8.346], [4.834, 8.744, 0.539], [5.259, 10.097, 2.687], [1.174, 1.764, 8.359], [9.995, 8.584, 3.951], [3.729, 1.006, 4.182], [5.973, 0.31, 5.522], [7.605, 3.388, 5.245], [6.439, 7.239, 1.883], [3.016, 3.96, 3.563], [1.161, 7.862, 2.096], [5.979, 9.821, 7.715], [9.544, 2.538, 6.538], [7.8, 4.876, 7.775], [5.065, 8.251, 5.028], [8.426, 9.266, 1.61], [0.057, 9.366, 10.403], [2.521, 9.916, 1.614]], "Ti": [[9.884, 6.641, 4.174], [4.147, 10.384, 1.011], [6.84, 8.928, 6.176], [8.811, 4.44, 6.416], [5.791, 3.506, 1.648], [4.672, 6.689, 6.07], [0.872, 2.829, 6.832], [5.524, 8.316, 3.253], [8.773, 1.878, 4.936], [1.445, 8.169, 0.315], [10.39, 9.222, 6.075], [6.989, 1.658, 9.595], [4.718, 6.664, 0.893], [3.852, 2.261, 10.109], [5.942, 9.139, 9.472], [1.21, 4.276, 2.828], [1.445, 5.359, 10.177], [9.455, 10.466, 0.463], [5.267, 1.023, 7.073], [8.916, 4.158, 0.422], [8.549, 9.903, 3.49]]}}, "structure_relaxed_by_dft": {"cubic_cell_side_angstrom": 10.569, "positions_angstrom": {"Al": [[0.893, 2.546, 9.897], [2.09, 10.54, 8.42], [5.639, 0.873, 3.875], [10.496, 2.013, 2.195], [3.273, 2.289, 3.062], [3.973, 5.498, 3.553], [4.129, 3.752, 7.219], [2.632, 0.498, 5.484], [5.957, 3.678, 4.872], [3.178, 7.415, 8.752]], "Hf": [[1.673, 5.973, 6.395], [1.094, 9.553, 3.051], [6.611, 6.192, 8.69], [8.227, 7.303, 1.027]], "O": [[8.317, 2.849, 9.976], [6.779, 1.724, 7.862], [2.9, 0.707, 9.983], [9.222, 6.426, 2.463], [3.375, 0.287, 7.089], [1.698, 9.708, 4.897], [2.35, 8.909, 9.227], [9.48, 0.129, 5.014], [2.459, 4.01, 6.802], [10.497, 1.547, 0.404], [0.703, 9.939, 7.386], [1.495, 1.831, 5.55], [3.151, 6.129, 5.008], [8.681, 5.866, 5.212], [10.156, 0.242, 2.413], [3.004, 6.872, 0.014], [6.458, 7.262, 6.854], [7.491, 3.947, 1.706], [4.945, 7.682, 8.905], [0.305, 7.41, 5.978], [7.283, 8.748, 4.133], [5.585, 2.676, 3.418], [4.147, 1.824, 1.538], [0.721, 5.43, 4.219], [5.449, 0.385, 10.143], [7.325, 7.996, 9.714], [5.727, 2.883, 10.489], [4.718, 4.972, 1.943], [10.218, 3.76, 1.743], [8.25, 5.73, 10.295], [4.117, 7.185, 2.773], [4.997, 2.771, 6.03], [0.322, 6.775, 10.44], [3.238, 7.413, 6.966], [1.606, 2.272, 2.533], [5.566, 5.614, 10.301], [5.416, 5.319, 4.65], [0.078, 4.133, 9.779], [7.53, 0.9, 3.572], [4.963, 5.286, 7.485], [9.877, 2.555, 3.796], [2.456, 3.417, 10.219], [0.077, 4.681, 6.783], [1.819, 5.216, 1.505], [2.019, 5.992, 8.508], [8.521, 8.989, 6.601], [8.051, 0.176, 9.951], [4.286, 2.423, 8.355], [4.812, 8.735, 0.569], [5.278, 10.103, 2.694], [1.169, 1.757, 8.352], [10.0, 8.591, 3.946], [3.745, 1.015, 4.195], [5.981, 0.292, 5.532], [7.609, 3.381, 5.249], [6.453, 7.242, 1.88], [3.02, 3.965, 3.566], [1.173, 7.872, 2.081], [5.954, 9.816, 7.73], [9.549, 2.538, 6.538], [7.8, 4.886, 7.762], [5.073, 8.243, 5.02], [8.457, 9.259, 1.616], [0.049, 9.358, 10.382], [2.516, 9.969, 1.653]], "Ti": [[9.881, 6.638, 4.163], [4.145, 10.398, 1.027], [6.81, 8.94, 6.174], [8.807, 4.441, 6.404], [5.808, 3.513, 1.656], [4.679, 6.679, 6.076], [0.879, 2.839, 6.831], [5.535, 8.32, 3.243], [8.797, 1.878, 4.937], [1.429, 8.156, 0.31], [10.377, 9.219, 6.076], [6.99, 1.66, 9.611], [4.716, 6.663, 0.893], [3.852, 2.256, 10.117], [5.907, 9.129, 9.489], [1.221, 4.283, 2.826], [1.444, 5.352, 10.175], [9.475, 10.473, 0.463], [5.265, 1.012, 7.088], [8.926, 4.173, 0.414], [8.548, 9.9, 3.488]]}}, "run_times": ["melt and quench on the learned potential PET-MAD-S 1.6 (with VASP's single points, to correct its pressure), 6 runs (97 to 102 atoms): 3,142 to 4,219 s each on 4 vCPUs (Intel Xeon).", "r²SCAN+rVV10 relaxation in VASP, 6 runs (97 to 102 atoms): 366 to 2,644 s each on 16 vCPUs (AMD EPYC).", "r²SCAN response to a field in VASP, 4 runs (97 to 102 atoms): 1,403 to 1,726 s each on 16 vCPUs (AMD EPYC).", "r²SCAN+rVV10 force constants in VASP, 4 runs (97 to 102 atoms): 705 to 1,036 s each on 16 vCPUs (AMD EPYC, Intel Xeon).", "r²SCAN+rVV10 elastic constants in VASP, 6 runs (97 to 102 atoms): 1,034 to 2,030 s each on 16 vCPUs (AMD EPYC).", "HSE06 levels in VASP, 4 runs (97 to 102 atoms): 170 to 278 s each on 16 vCPUs (AMD EPYC).", "r²SCAN optical spectrum in VASP, 4 runs (97 to 102 atoms): 388 to 1,734 s each on 16 vCPUs (AMD EPYC, Intel Xeon)."]}